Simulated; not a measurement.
{"formula": "YAl2", "space_group": "Fd-3m", "property": "electric field gradients and quadrupole couplings", "method": {"name": "r²SCAN", "program": "dft", "known_error": "In our tests on 74 crystals, 83 quadrupole couplings of various elements lay typically 10% from the measured ones, and within 25% four times in five, though small ones can be far off."}, "notes": ["The gradients are for atoms at rest. Vzz is the tensor's principal value of largest size. A coupling is the size of eQVzz/h, for the isotope's tabulated quadrupole moment Q (Stone, IAEA, INDC(NDS)-0833, 2021)."], "caution": "The crystal's structure or ground state is in some doubt; see the notes after the results.", "values": {"sites": {"Y": {"Vzz_1e21_V_per_m2": 0.0}, "Al": {"Vzz_1e21_V_per_m2": 1.19, "asymmetry": 0.0, "Vzz_axis": "along ⟨111⟩", "isotope": "27Al", "quadrupole_coupling_size_MHz": 4.23, "highest_NQR_line_MHz": 1.27}}}, "structure": {"origin_choice": 2, "cell": {"a": 7.855}, "sites": [["Y", "8a", 0.125, 0.125, 0.125], ["Al", "16d", 0.5, 0.5, 0.5]], "relaxed_in": "r²SCAN", "starting_structure": "a calculated one from the Materials Project"}, "ground_state": {"method": "r²SCAN", "program": "dft", "energy_above_hull_meV_per_atom": 0, "magnetic_order": "none"}, "notes_on_the_results": {"notes": ["By Löwdin's projections, Al's p orbital along the axis of Vzz holds 0.66 electrons, and the two across it 0.84 each on average. These counts move charge from anions to cations, so they compare only between sites with like neighbours, and to about 0.03 electron. So small an imbalance says little about the gradient.", "The remaining notes are on the crystal's structure and ground state.", "Learned potentials relaxed some other structures of this formula and put them higher, and DFT didn't calculate them, so one may still be lower."]}, "run_times": {"this_property": ["r²SCAN single point with electric field gradients, 2 runs (6 atoms): 3 s (12×12×12 k-mesh) and 5 s (15×15×15 k-mesh) on 4 vCPUs (AMD EPYC).", "r²SCAN single point (6 atoms, 9×9×9 k-mesh): 7 s on 4 vCPUs (Intel Xeon).", "Together these used 60 vCPU-seconds."]}}